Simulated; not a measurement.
{"formula": "Ir3PtCu2B3", "space_group": "Amm2", "property": "Bader charges", "method": {"name": "r²SCAN, with Bader's analysis of the density", "program": "our DFT code", "known_error": "In our tests on over 100 crystals, our DFT code's and VASP's mean charges of an element differed by 0.01 e in the median, and by about 0.3 e at most, in perchlorates, where our DFT code's match a calculation with all the electrons."}, "notes": ["Sites are numbered by element in the order of the structure's list, and are given only where an element's atoms differ by 0.05 e or more.", "A Bader charge is not an oxidation state: in a salt it's usually smaller, and in an alloy it also counts how the atoms share the space.", "Our own script averages the atoms' charges, and gives any maximum of the density on a bond between two like atoms of a non-metal or metalloid to those atoms.", "Electrons between the atoms, as in an electride, count as an atom's unless the density has a maximum there.", "The values leave out spin–orbit coupling."], "values": {"mean_charges_e": {"Ir": -0.28, "Pt": -0.43, "Cu": 0.18, "B": 0.3}, "charges_of_unlike_sites_e": {"Ir1": -0.23, "Ir2": -0.39, "Ir3": -0.22, "B1": 0.37, "B2": 0.28, "B3": 0.25}, "mean_basin_volumes_Å3": {"Ir": 15.4, "Pt": 15.9, "Cu": 10.9, "B": 6.1}}, "structure": {"cell": {"a": 2.803, "b": 2.881, "c": 25.373}, "sites": [["Ir", "2a", 0, 0, 0], ["Ir", "2a", 0, 0, 0.3983], ["Ir", "2b", 0.5, 0, 0.1009], ["Pt", "2b", 0.5, 0, 0.7017], ["Cu", "2a", 0, 0, 0.2733], ["Cu", "2b", 0.5, 0, 0.8278], ["B", "2a", 0, 0, 0.1626], ["B", "2b", 0.5, 0, 0.5393], ["B", "2b", 0.5, 0, 0.9314]], "relaxed_in": "r²SCAN", "starting_structure": "a calculated one, made by putting other elements into a structure from the Materials Project or the Crystallography Open Database and relaxing it with the learned potential PET-OMat"}, "ground_state": {"method": "r²SCAN", "program": "our DFT code", "energy_above_hull_meV_per_atom": 50, "magnetic_order": "none"}, "run_times": {"this_property": ["Our DFT code, r²SCAN single point with Bader charges (9 atoms, 864 k-points): 58 s on 4 vCPUs (AMD EPYC)."]}}